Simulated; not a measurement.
{"title": "HF breaking the Ge–Ge chain bond of (*Ge)(*GeH)₂GeBr, on Ge(110), with one H on each top Ge atom", "sort": "cleavage of a chain bond", "process": "chemical etching, by neutral molecules or atoms in a vacuum, with no ions, light or solvent", "equation": "(*Ge)(*GeH)₂GeBr + HF(g) → (*Ge)(*GeH)GeBrF + *GeH₂", "notation": "A star marks an atom that is bound to the rest of the solid, a dot a dangling bond, and (g) one molecule or atom in the gas.", "surface": "Ge(110), with one H on each top Ge atom. On the reacting Ge atom, Br took the place of H.", "molecules": ["HF, hydrogen fluoride"], "series": [{"series": "A molecule breaks one of a surface atom's bonds (the proton's relay: none; the surface: Ge(110), with one H on each top Ge atom; the site: 1; the bond: to *GeH (a chain bond); the atom's end groups: Br; the atom's bonds to the solid: 3)", "what_changes": "the etchant", "here": "HF"}, {"series": "A molecule breaks one of a surface atom's bonds (the etchant: HF; the proton's relay: none; the surface: Ge(110), with one H on each top Ge atom; the site: 1; the bond: to *GeH (a chain bond); the atom's bonds to the solid: 3)", "what_changes": "the atom's end groups", "here": "Br"}, {"series": "A molecule breaks one of a surface atom's bonds (the etchant: HF; the proton's relay: none; the atom's end groups: Br; the atom's bonds to the solid: 3; the kind of bond: one to the solid)", "what_changes": "the surface and its site", "here": "Ge(110), with one H on each top Ge atom; site 1; (*Ge)(*GeH)₂GeBr; bond to *GeH (a chain bond)"}], "method": {"slab": "The slab was cut from the bulk crystal, with 5 atomic layers and an H-capped back. The lowest layer and its H are held. For this record DFT relaxed all but the 24 held atoms of the slab's 84 (Ge₆₀H₂₃Br), in a periodic cell of 12.00 by 11.31 Å at 90° (1.36 nm²) that is 25 Å high. The cell's sides and the held atoms' places were set beforehand, with our DFT code, another plane-wave PAW code.", "dft": "Plane-wave PAW DFT in VASP 6.6.1, with a cutoff of 500 eV, a 2×2 mesh of k-points shifted from Γ by 0.5 and 0.5 of a step, Gaussian smearing of 0.01 eV and a dipole correction. Each gas is one molecule in a box, at the same cutoff. The PAW datasets are VASP's Br_GW, F_GW_new, Ge_GW, Ge_d and H_GW, whose projectors are applied in real space on slabs. Of an element's two, the one with the d shell as valence is for its atoms in the bonds that the search named, those that leave, those bound to N, O or F before the step, and a gas's. Structures were converged on r²SCAN+rVV10's own forces, to 0.045 eV/Å unless a doubt says otherwise, by our optimiser, in which a learned potential only chooses the next point. Each energy is then a single point from a fresh start, with its total moment held at a whole number. Where a closed shell on a slab had orbitals that polarise easily, or a narrow gap, a start with opposed moments was tried too, and a triplet if that won, if the gap was narrow or, in r²SCAN+rVV10, if one atom had filled and empty levels close together. A molecule with a small gap was tried at other total moments. Other methods began from r²SCAN+rVV10's moments, and on a slab kept an open shell's total. The lowest state is given, and that search can miss a lower one. The values in HSE06-D3(BJ), rev-vdW-DF2 and RPBE are such single points on r²SCAN+rVV10's structures, and not those methods' own minima or saddles. RPBE has no dispersion term, so can put a state that dispersion binds, as it does a large adsorbed molecule, far too high. Short launches in RPBE start each run, seed its spins, and print the charges of r²SCAN+rVV10's orbitals, which they then hold still. Their energies and forces, of which VASP can warn, aren't used. HSE06's exact exchange is on VASP's coarser grid (PRECFOCK = Fast), which by an estimate puts about 1% of such cases off by 0.02 to 0.05 eV, or over 10% of a small value.", "search": "Paths were searched with the potential PET-MAD (PET-MAD-S 1.6, learned from r²SCAN without spin), with D3(BJ) added. From 2 choices of reacting atoms it relaxed 95 poses with the bonds half made, tried to climb from 1 of them to saddles, and drove the bonds from 26 other starts, and found 9 paths, repeats included. 3 of the lowest paths were then tried in DFT. Each saddle has a negative curvature in DFT, and was followed down on both sides. A lower path, or another reaction altogether, may exist. Any barrier between the gas and the path's start wasn't searched for in DFT. Beside those counts, a second search from 21 new starts, with another learned potential, offered DFT one further path. The lowest product was also sought by a second search, from new starts. ", "clusters": "A value “on a cluster” is the slab's in HSE06-D3(BJ), plus the named method's less HSE06-D3(BJ)'s on H14BrFGe6, which is cut from each structure around the reacting atoms, with H on its 10 cut bonds. A gas is its own cluster. Those runs are PySCF's, all-electron and scalar-relativistic (X2C), with density fitting and no counterpoise correction. The functionals are in x2c-TZVPPall with added diffuse functions, and the VV10 and rVV10 terms are evaluated on densities that were converged without them. Whatever the cluster leaves out, such as most of a molecule's binding by dispersion, stays the hybrid's. As a test of the cut, the change from r²SCAN+rVV10 to HSE06-D3(BJ) in the reaction energy differs by 0.04 eV between cluster and slab, or 4% of that value. In six steps of deposition, ωB97M-V's values on a cluster lay a mean 0.07 eV (6%) from its values on the whole slab in our DFT code, mostly binding more, and 0.19 eV (25%) for one adsorption.", "zero_point_terms": "They are harmonic, from the vibrations of 12 atoms at and around the reacting bonds, with all the others held. DFT's are from central differences of 0.03 Å, which soften the turning of an X–H, so that a free H₂'s or HF's reads up to about 200i cm⁻¹. "}, "known_errors": ["Where 17 saddles from the same search were set against experiments, mostly for small molecules on silicon and metals, r²SCAN+rVV10's energy from the gas was off by 0.38 eV on average (70% of their mean size), and too low in 16. Against seven measured activation energies of eliminations from silanes, halodisilanes and germanes in the gas, r²SCAN+rVV10 with zero-point terms was off by 0.18 eV on average (8%), and missed our mark on the changes between like reactions (0.28 eV off, or about 100% of their mean size). On those molecules ωB97M-V (7%) and CCSD(T) (5%) met our marks. The highest step of one atom's removal didn't predict the measured activation energies of eight whole etches of Si and SiO₂, and missed our mark. Three of those, all by halogens or their atoms, had a stage for which no path to a stable product was found, and the other five were off by 0.8 eV on average (about 80%). These checks, and any counts of repeated searches, are from calculations in our DFT code, another code. The quickest 26 of 28 steps that were searched afresh in both codes had the same sort of outcome, though in one a search found only a part of the path. Their r²SCAN+rVV10 barriers and other energies differed by a mean 0.018 eV (under 2%), and by at most 0.05 eV but for two reaction energies (0.13 and 0.28 eV), whose searches probably found different products. The other 2 weren't compared.", "In a random 44 steps with a whole barrier, a harder search from another seed moved that by a mean 0.04 eV (3%), and lowered no highest saddle by over 0.05 eV, but in two it found only a barrier 0.3 or 0.5 eV (5 or 48%) higher. Of eight with a partial or stray path, it lowered one by 1.05 eV (75% of those barriers' mean). Of 11 with no barrier, it gave a saddle in one. ", "Energies are electronic ones, extrapolated to no smearing, with no zero-point, thermal or entropy terms and no spin–orbit coupling. They hold for this slab and coverage, and the slab's size wasn't varied for this case."], "reacting_bonds": {"mechanism_searched": "The reacting Ge atom gains F, and the Ge atom from which it parts gains H.", "site_and_mechanism": "directly", "bonds_to_form": ["Ge49–F85", "Ge57–H86"], "bonds_to_break": ["F85–H86", "Ge49–Ge57"]}, "outcome": "Two saddles were found on the path. On the way other bonds change, and later change back (in intermediate 1, Ge49–H86 and Ge57–F85 formed). Its highest saddle adds the acid across the bond the other way round, and the H and the halogen then change places. ", "values": [{"quantity": "barrier", "definition": "The energy of saddle 1 less that of the path's start. It's the path's largest rise from a minimum to a later saddle.", "eV": {"r²SCAN+rVV10": 2.07, "HSE06-D3(BJ)": 2.23, "rev-vdW-DF2": 1.99, "RPBE": 2.28, "ωB97M-V on a cluster": null}, "agreement": "The slab's 3 methods with dispersion span 0.24 eV, or 12% of r²SCAN+rVV10's value.", "zero_point_term_to_add_eV": {"r²SCAN+rVV10": -0.11}}, {"quantity": "saddle's energy from the gas", "definition": "The energy of saddle 1 less that of the reactants apart. It's negative where the saddle lies below the gas's level.", "eV": {"r²SCAN+rVV10": 1.79, "HSE06-D3(BJ)": 1.97, "rev-vdW-DF2": 1.72, "RPBE": 2.15, "ωB97M-V on a cluster": null}, "agreement": "The slab's 3 methods with dispersion agree on the sign, and span 0.25 eV, or 14% of r²SCAN+rVV10's value. RPBE, without dispersion, has the same sign as r²SCAN+rVV10.", "zero_point_term_to_add_eV": {"r²SCAN+rVV10": -0.06}}, {"quantity": "reverse barrier, with further reactions", "definition": "The energy of saddle 1 less that of intermediate 1. It's the largest such rise on the way back from the path's end. It isn't that of the equation as written, since other bonds have changed too (in intermediate 1, Ge49–H86 formed).", "eV": {"r²SCAN+rVV10": 1.06, "HSE06-D3(BJ)": 1.11, "rev-vdW-DF2": 0.92, "RPBE": 0.91, "ωB97M-V on a cluster": null}, "agreement": "The slab's 3 methods with dispersion span 0.19 eV, or 18% of r²SCAN+rVV10's value.", "zero_point_term_to_add_eV": {"r²SCAN+rVV10": -0.08}}, {"quantity": "adsorption energy", "definition": "The energy of the path's start less that of the reactants apart. It's negative where the gas binds, before it reacts. Only places near the reacting sites were searched.", "eV": {"r²SCAN+rVV10": -0.29, "HSE06-D3(BJ)": -0.26, "rev-vdW-DF2": -0.27, "RPBE": -0.13, "ωB97M-V on a cluster": null}, "agreement": "The slab's 3 methods with dispersion agree on the sign, and span 0.03 eV, or 10% of r²SCAN+rVV10's value. RPBE, without dispersion, has the same sign as r²SCAN+rVV10.", "zero_point_term_to_add_eV": {"r²SCAN+rVV10": 0.05}}, {"quantity": "reaction energy", "definition": "The energy of the path's end less that of the reactants apart. It's negative where the step releases energy. The product is the minimum in which this path ends, and may not be the lowest.", "eV": {"r²SCAN+rVV10": 1.0, "HSE06-D3(BJ)": 1.19, "rev-vdW-DF2": 1.05, "RPBE": 1.48, "ωB97M-V on a cluster": 1.06}, "agreement": "The slab's 3 methods with dispersion agree on the sign, and span 0.19 eV, or 19% of r²SCAN+rVV10's value. RPBE, without dispersion, has the same sign as r²SCAN+rVV10.", "zero_point_term_to_add_eV": {"r²SCAN+rVV10": 0.01}}, {"quantity": "reaction energy to the lowest product found", "definition": "The same equation's energy, to the lowest product found, which was built from another form of it by exchanging two groups on the reacting atom, and relaxed by DFT. No path to that product is given. This case's series take this value. Its route or site: directly. In it Ge49 is bonded to F85, Br84, Ge55 and Ge45; Ge57 is bonded to H80, H86, Ge40 and Ge51; F85 is bonded to Ge49; H86 is bonded to Ge57.", "eV": {"r²SCAN+rVV10": 0.64, "HSE06-D3(BJ)": 0.85, "rev-vdW-DF2": 0.72, "RPBE": 1.19}, "agreement": "The slab's 3 methods with dispersion agree on the sign, and span 0.21 eV, or 33% of r²SCAN+rVV10's value. RPBE, without dispersion, has the same sign as r²SCAN+rVV10."}], "rate_constants": {"about": "log₁₀ of rates in s⁻¹ over one saddle at one site, by harmonic transition-state theory. Each takes its method's energies, and r²SCAN+rVV10's quantum vibrations of the atoms that the zero-point terms cover, with those under 50 cm⁻¹ raised to that. The spread is that of the methods with dispersion. It isn't the whole error, since tunnelling, other paths, anharmonic motion and the other atoms' entropy are left out. None is given where a barrier is too low for the theory, or from a molecule that the method binds by under 3kT. They haven't been checked against measurements, and aren't rates of growth or etching.", "tables": [{"of": "From the gas over saddle 1. It's for a free site and an ideal gas at 1 Torr, and holds while adsorbed molecules mostly desorb again. None is given where they would mostly fill the site.", "rates": [{"celsius": 25, "log10_per_second": {"r²SCAN+rVV10": -25.7, "HSE06-D3(BJ)": -28.8, "rev-vdW-DF2": -24.6, "RPBE": -31.8}, "spread_in_decades": 4.2}, {"celsius": 250, "log10_per_second": {"r²SCAN+rVV10": -13.2, "HSE06-D3(BJ)": -15.0, "rev-vdW-DF2": -12.6, "RPBE": -16.7}, "spread_in_decades": 2.4}, {"celsius": 600, "log10_per_second": {"r²SCAN+rVV10": -6.5, "HSE06-D3(BJ)": -7.6, "rev-vdW-DF2": -6.1, "RPBE": -8.6}, "spread_in_decades": 1.5}]}, {"of": "From the path's start over saddle 1. The molecule can desorb instead, so this doesn't rank gases by how readily they react.", "rates": [{"celsius": 25, "log10_per_second": {"r²SCAN+rVV10": -21.0, "HSE06-D3(BJ)": -23.7, "rev-vdW-DF2": -19.6, "RPBE": -24.5}, "spread_in_decades": 4.1}, {"celsius": 250, "log10_per_second": {"r²SCAN+rVV10": -6.8, "HSE06-D3(BJ)": -8.4, "rev-vdW-DF2": -6.0, "RPBE": null}, "spread_in_decades": 2.4}, {"celsius": 600, "log10_per_second": {"r²SCAN+rVV10": 0.7, "HSE06-D3(BJ)": null, "rev-vdW-DF2": null, "RPBE": null}}]}]}, "notes": ["ωB97M-V on a cluster gave no energy for the path's start, saddle 1, intermediate 1 and saddle 2. That calculation wasn't run."], "states": {"about": "All of these are r²SCAN+rVV10's, unless a key names another method. An atom's number is its place in the cell, and a bonded neighbour is any atom within about 1.3 times the sum of the covalent radii, which at a saddle can be a mere contact. Energies count from the surface before the step, with any arriving gas far away. An imaginary wavenumber is from DFT's curvature along a direction that the optimiser's model gave, so its size is roughly a lower limit. Stiff vibrations are the harmonic ones above 1300 cm⁻¹, of the atoms around the reacting bonds alone. A slab's gap and edges are those of the whole thin slab at its k-points, surface states and underside included, so they aren't the material's own. Those points omit Γ, so they can overstate even the slab's gap, and serve only to compare states. Where a molecule has no bound empty level, its LUMO is a state of its box. The dipole is the whole cell's, and is positive where its positive end is on top. Bader's charges are left out where their basins were doubtful, and on a slab with covalent bonds between like atoms, where their signs can mislead. Hirshfeld's are on another scale, and are usually several times smaller. ", "in_order": [{"state": "the surface before the step", "is": "a minimum", "lengths_Å": {"Ge49–Ge57": 2.43}, "stiff_vibrations_per_cm": [2050, 2052, 2076], "bonded_neighbours_Å": {"Ge49": "Br84 2.36, Ge55 2.43, Ge57 2.43, Ge45 2.44", "Ge57": "H80 1.54, Ge51 2.43, Ge49 2.43, Ge40 2.44"}, "hirshfeld_charges_e": {"Ge49": 0.09, "Ge57": 0.05}, "gap_eV": {"r²SCAN+rVV10": 2.11, "HSE06-D3(BJ)": 2.46}, "band_edges_from_the_vacuum_eV": {"r²SCAN+rVV10": {"highest_filled": -5.2, "lowest_empty": -3.1}, "HSE06-D3(BJ)": {"highest_filled": -5.37, "lowest_empty": -2.92}}, "dipole_e_Å": -0.19}, {"state": "the arriving gas", "is": "a molecule of HF", "lengths_Å": {"F85–H86": 0.92}, "stiff_vibrations_per_cm": [4055], "bonded_neighbours_Å": {"F85": "H86 0.92", "H86": "F85 0.92"}, "hirshfeld_charges_e": {"F85": -0.22, "H86": 0.22}, "homo_lumo_gap_eV": {"r²SCAN+rVV10": 9.72, "HSE06-D3(BJ)": 10.73}}, {"state": "the path's start", "is": "a minimum", "energy_eV": -0.29, "lengths_Å": {"Ge49–F85": 3.7, "Ge57–H86": 3.66, "F85–H86": 0.94, "Ge49–Ge57": 2.43}, "stiff_vibrations_per_cm": [2072, 2074, 2077, 3709], "bonded_neighbours_Å": {"Ge49": "Br84 2.40, Ge55 2.43, Ge57 2.43, Ge45 2.45", "Ge57": "H80 1.54, Ge51 2.43, Ge49 2.43, Ge40 2.44", "F85": "H86 0.94", "H86": "F85 0.94"}, "hirshfeld_charges_e": {"Ge49": 0.09, "Ge57": 0.05, "F85": -0.22, "H86": 0.12}, "gap_eV": {"r²SCAN+rVV10": 2.08, "HSE06-D3(BJ)": 2.43}, "dipole_e_Å": -0.36}, {"state": "saddle 1", "is": "a saddle", "energy_eV": 1.79, "lengths_Å": {"Ge49–F85": 2.92, "Ge57–H86": 2.16, "F85–H86": 1.13, "Ge49–Ge57": 3.16}, "angles_deg": {"H86–F85–Ge49": 5, "Ge57–Ge49–F85": 38, "F85–H86–Ge57": 67, "Ge49–Ge57–H86": 33}, "imaginary_wavenumber_per_cm": 581, "stiff_vibrations_per_cm": [2042, 2063, 2099], "bonded_neighbours_Å": {"Ge49": "H86 1.79, Br84 2.39, Ge55 2.43, Ge45 2.45", "Ge57": "H80 1.54, F85 2.01, Ge51 2.41, Ge40 2.44", "F85": "H86 1.13, Ge57 2.01", "H86": "F85 1.13, Ge49 1.79"}, "hirshfeld_charges_e": {"Ge49": 0.05, "Ge57": 0.18, "F85": -0.14, "H86": 0.04}, "gap_eV": {"r²SCAN+rVV10": 1.85, "HSE06-D3(BJ)": 2.22}, "dipole_e_Å": -0.32}, {"state": "intermediate 1", "is": "a minimum", "energy_eV": 0.73, "lengths_Å": {"Ge49–F85": 2.96, "Ge57–H86": 2.1, "F85–H86": 2.35, "Ge49–Ge57": 3.45}, "stiff_vibrations_per_cm": [2032, 2067, 2081, 2085], "bonded_neighbours_Å": {"Ge49": "H86 1.54, Br84 2.33, Ge45 2.40, Ge55 2.41", "Ge57": "H80 1.54, F85 1.78, Ge51 2.45, Ge40 2.46", "F85": "Ge57 1.78", "H86": "Ge49 1.54"}, "hirshfeld_charges_e": {"Ge49": 0.14, "Ge57": 0.23, "F85": -0.23, "H86": -0.09}, "gap_eV": {"r²SCAN+rVV10": 2.06, "HSE06-D3(BJ)": 2.41}, "dipole_e_Å": -0.3, "other_bonds_since_the_reactants": "Ge49–H86 and Ge57–F85 formed"}, {"state": "saddle 2", "is": "a saddle", "energy_eV": 1.46, "lengths_Å": {"Ge49–F85": 1.98, "Ge57–H86": 1.72, "F85–H86": 2.18, "Ge49–Ge57": 3.01}, "angles_deg": {"H86–F85–Ge49": 49, "Ge57–Ge49–F85": 43, "F85–H86–Ge57": 63, "Ge49–Ge57–H86": 29}, "stiff_vibrations_per_cm": [1302, 1441, 2034, 2063, 2086], "bonded_neighbours_Å": {"Ge49": "H86 1.72, F85 1.98, Br84 2.37, Ge55 2.42, Ge45 2.49", "Ge57": "H80 1.54, H86 1.72, F85 2.07, Ge51 2.42, Ge40 2.44", "F85": "Ge49 1.98, Ge57 2.07", "H86": "Ge49 1.72, Ge57 1.72"}, "hirshfeld_charges_e": {"Ge49": 0.21, "Ge57": 0.19, "F85": -0.21, "H86": -0.09}, "gap_eV": {"r²SCAN+rVV10": 1.83, "HSE06-D3(BJ)": 2.2}, "dipole_e_Å": -0.3}, {"state": "the path's end", "is": "a minimum", "energy_eV": 1.0, "lengths_Å": {"Ge49–F85": 1.79, "Ge57–H86": 1.56, "F85–H86": 2.35, "Ge49–Ge57": 3.26}, "stiff_vibrations_per_cm": [1922, 2054, 2102, 2106], "bonded_neighbours_Å": {"Ge49": "F85 1.79, Br84 2.38, Ge55 2.47, Ge45 2.52", "Ge57": "H80 1.53, H86 1.56, Ge40 2.39, Ge51 2.41", "F85": "Ge49 1.79", "H86": "Ge57 1.56"}, "hirshfeld_charges_e": {"Ge49": 0.25, "Ge57": 0.12, "F85": -0.22, "H86": -0.09}, "gap_eV": {"r²SCAN+rVV10": 1.81, "HSE06-D3(BJ)": 2.19}, "dipole_e_Å": -0.32}]}, "structures": {"about": "Positions in Å of the reacting groups and the atoms that hold them, with the vacuum along +z. The minima and saddles are r²SCAN+rVV10's. The slab is periodic in its plane, so two bonded atoms may be printed a cell apart.", "the path's start": "Ge40 8.00 4.27 13.22; Ge45 5.99 -0.03 13.24; Ge49 5.99 1.53 15.13; Ge51 9.99 1.43 15.23; Ge55 3.96 2.85 15.21; Ge57 8.03 2.86 15.21; H80 7.98 3.72 16.48; Br84 6.01 0.27 17.17; F85 6.03 3.25 18.41; H86 6.01 2.33 18.22", "saddle 1": "Ge40 7.97 4.31 13.19; Ge45 6.00 0.00 13.26; Ge49 6.02 1.43 15.25; Ge51 10.10 1.34 15.22; Ge55 4.00 2.77 15.19; Ge57 8.61 3.23 15.29; H80 9.43 4.32 16.01; Br84 5.61 -0.04 17.08; F85 7.45 3.35 16.92; H86 6.87 2.56 16.36", "saddle 2": "Ge40 8.08 4.36 13.15; Ge45 5.95 -0.08 13.30; Ge49 5.82 1.36 15.33; Ge51 10.03 1.44 15.22; Ge55 3.93 2.86 15.25; Ge57 8.28 3.10 15.24; H80 8.45 4.16 16.35; Br84 5.59 -0.22 17.09; F85 6.97 2.32 16.63; H86 7.01 2.24 14.45", "the path's end": "Ge40 8.11 4.40 13.10; Ge45 5.93 -0.13 13.35; Ge49 5.60 1.01 15.57; Ge51 9.99 1.47 15.19; Ge55 3.96 2.83 15.30; Ge57 8.12 3.00 15.03; H80 7.76 3.72 16.33; Br84 4.59 0.04 17.49; F85 7.15 0.98 16.47; H86 6.84 2.27 14.53"}, "run_times": ["search for the step's paths with the learned potential PET-MAD and D3(BJ) (86 atoms): 1,095 s on 16 vCPUs (Intel Xeon).", "starts for a second search with the learned potential PET-MAD and D3(BJ) (86 atoms): 140 s on 8 vCPUs (Intel Xeon).", "searches for saddles and their ends with a learned potential, and not DFT (86 atoms): 52 s on one shared H100.", "single points on a second search's paths with the learned potential PET-MAD and D3(BJ) (86 atoms): 24 s on 4 vCPUs (AMD EPYC).", "search for the lowest product with the learned potential PET-MAD and D3(BJ) (86 atoms): 195 s on 16 vCPUs (AMD EPYC).", "first guesses at the step's saddles with the learned potential PET-MAD and D3(BJ) (86 atoms): 214 s on 16 vCPUs (AMD EPYC).", "relaxations with a learned potential, and not DFT (86 atoms): 68 s on one shared H100.", "checks of the proposed structures with the learned potential PET-MAD and D3(BJ) (86 atoms): 13 s on 8 vCPUs (AMD EPYC).", "single points of a molecule or a capped cluster in HSE06-D3(BJ), ωB97M-V, r²SCAN+rVV10, in a triple-zeta basis, in PySCF, 2 runs (20 to 22 atoms): 165 to 214 s each on 16 vCPUs (AMD EPYC, Intel Xeon).", "single points of a molecule or a capped cluster in HSE06-D3(BJ), ωB97M-V, r²SCAN+rVV10, in a triple-zeta basis, in PySCF (2 atoms): 10 s on 8 vCPUs (AMD EPYC)."]}